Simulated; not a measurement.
{"property": "binding of a point defect to a dislocation", "host": "GaP", "host_structure": "zinc-blende", "dislocation": "perfect screw dislocation", "burgers_vector": "1/2⟨110⟩, 3.86 Å long", "line": "⟨110⟩", "form": "glide set, reconstructed with a double period, which in r²SCAN lies 0.04 eV/Å above the lowest form found", "defect": "Cr in place of Ga", "series": ["Substitutes for Ga, and its vacancy, at the perfect screw dislocation (glide set) in GaP, by defect", "Cr in place of Ga at the dislocations of GaP, by dislocation"], "definition": "The defect's energy in the perfect crystal less that at its best place found at the core, each over the same cell without it, so that a positive value means attraction. The defect is defined by the atoms added and removed, and may take any shape. The main value has the Fermi level at the middle of each method's own gap, and on each side the charge that HSE06 makes stable there, among those found. The cores' own bands keep their filling.", "cell": "A periodic cell of 576 atoms, 15.4 Å long along the line, has two straight dislocations of opposite sign. Each lies 19 Å from the nearest other, and the cell was strained to cancel its mean stress, except along the line. They were begun undissociated, and the cell is too small for widely split partials. One dislocation takes the defect.", "method": "Plane-wave PAW DFT in our DFT code, at 0 K, with no vibrations or spin–orbit coupling. Every run has a cutoff of 330 eV (the middle of its fade, and below the program's default for many elements) and Gaussian smearing of 0.01 eV. r²SCAN relaxed the structures, at its own lattice. The values in HSE06 and a dielectric-dependent r²SCAN hybrid (10.7% exact exchange, which is 1/ε∞ in r²SCAN) are single points on those. Each supercell's energy follows our DFT code's search for lower electronic states, magnetic ones included. The reference is a perfect supercell of 576 atoms with the same length along the line. Forces are under 0.02 eV/Å, at the k-point (¼, ¼, ¼). Charged cells have Kumagai and Oba's correction, with r²SCAN's static permittivity (a mean of 11.4), and the two cells are aligned by the potential at the atoms farthest from the cores. A charge counts only where our own test finds its carriers bound to the defect, and not spread through the cell or along a core. A carrier that only a hybrid's own relaxation would trap is missed.", "search": "At the core the learned potential PET-OMat made 63 relaxations, from unlike sites and from random leaps. At each charge of the main search another learned potential relaxed 43 starts. DFT relaxed 17 structures: the lowest of those and some sites picked for their strain or bonding, and at other charges its own lowest and some with a bond opened. The perfect crystal was searched likewise, with 4 in DFT.", "known_errors": "This kind of calculation missed its small check against measurements. In Si, r²SCAN binds neutral O 44% and neutral B 90% more strongly than measured, and neutral Au 53% more weakly, though measurements average over sites. A weaker check of sites, mostly against images of nitride alloys, passed with 9 of 10: in eight cases in GaN, AlN and diamond (four from one experiment) r²SCAN puts the solute on the observed side of the core, as its size alone would, and in GaN it picks the dislocation that gathers more Al, but not the one that gathers more Mg. Binding energies in other hosts, and the charge levels, are unchecked. In 15 repeats, a cell with 1.8 times the atoms changed r²SCAN's binding by 0.025 eV (3%) on average, and by up to 0.08 eV (20%) for a charged dopant in GaAs. In 5, a longer line changed it by 0.016 eV (1%) on average. In 29 random cases, two searches from different seeds, one twice as wide and neither with exchanges of atoms, gave main values within 0.05 eV in 25. For a vacancy and an interstitial in SiC they differed by 0.6 and 0.7 eV (19 and 66%). In 6 cases the energy at some charge differed by over 0.1 eV, so the other charges and the levels are less sure. On 67 bindings in 14 semiconductors, r²SCAN in VASP differed by 0.024 eV (2%) on average, and at most by 0.18 eV (43%), for Cu in InP. That leaves out five in which VASP ended in another spin state, and those in which it gave no value. In 58 tests of r²SCAN, PBEsol and RPBE on small cells, these settings gave forces within 0.5% of those at 600 eV with the default cores.", "doubts": ["Some of these results are doubtful; see the notes after them."], "charge": {"at_the_core": -1, "in_the_perfect_crystal": -1}, "binding_energy_eV": {"r²SCAN": 1.18, "HSE06": 1.26, "dielectric-dependent r²SCAN hybrid": 1.24}, "agreement": "All find attraction. They span 0.08 eV, or 7% of their mean size.", "by_charge": {"+2": {"r²SCAN at the core": "4 P at 2.39–2.47 Å, 3.0 μB, but not stable while the clean core is neutral, so the core itself may hold these carriers", "r²SCAN in the perfect crystal": "not calculated"}, "+1": {"r²SCAN at the core": "4 P at 2.41–2.50 Å, 4.0 μB", "r²SCAN in the perfect crystal": "4 P at 2.31–2.32 Å, 2.0 μB", "binding_eV": {"r²SCAN": 0.75, "HSE06": 1.47}}, "0": {"r²SCAN at the core": "4 P at 2.39–2.43 Å, 3.0 μB", "r²SCAN in the perfect crystal": "4 P at 2.35–2.36 Å, 3.0 μB", "binding_eV": {"r²SCAN": 0.9, "HSE06": 1.0}}, "−1": {"r²SCAN at the core": "4 P at 2.40–2.46 Å, 4.0 μB", "r²SCAN in the perfect crystal": "4 P at 2.37–2.38 Å, 4.0 μB", "binding_eV": {"r²SCAN": 1.18, "HSE06": 1.26}}, "−2": {"r²SCAN at the core": "not calculated", "r²SCAN in the perfect crystal": "4 P at 2.38 Å, 5.0 μB"}}, "charge_levels": {"about": "Transitions between the charges that count, in eV above the perfect crystal's valence edge, so with no shallow, hydrogen-like ones. HSE06 has only the charges that r²SCAN makes stable, or nearly so, in or near its gap, at the core or in the crystal. The core's are given only within the window in which the clean core stays neutral, as judged by the clean array's bands and by opening a bond to trap two carriers. Here it's narrowed by a deeper trap, which separate runs found by relaxing a guest's charged form without the guest.", "r²SCAN": {"crystal's_gap": 1.85, "in_the_perfect_crystal": {"+1/0": 0.34, "0/−1": 0.94, "−1/−2": 1.6}, "window": [0.16, 1.29], "at_the_core": {"+1/0": 0.19, "0/−1": 0.65}, "binding_eV_with_the_Fermi_level_at_the_window's_ends": [0.75, 1.18]}, "HSE06": {"crystal's_gap": 2.23, "in_the_perfect_crystal": {"+1/0": 0.27, "0/−1": 0.97, "−1/−2": 1.95}, "window": [0.4, 1.68], "at_the_core": {"+1/−1": 0.72}, "binding_eV_with_the_Fermi_level_at_the_window's_ends": [1.34, 1.26]}}, "by_place": {"about": "r²SCAN's binding at each unlike place that it relaxed, with the charge 0 there and in the perfect crystal.", "columns": ["x from the core's middle (Å)", "y", "the clean site's volume (% over the crystal's)", "nearest atoms", "binding (eV)"], "rows": [[2.4, 0.5, 6.1, "4 P at 2.39–2.43 Å", 0.9], [0.3, -2.4, 6.3, "4 P at 2.39–2.42 Å", 0.87], [1.2, 3.6, 2.1, "4 P at 2.31–2.50 Å", 0.73], [-4.2, 0.7, -3.0, "4 P at 2.33–2.37 Å", 0.49], [-1.1, 0.6, 8.3, "3 P + 1 Ga at 2.33–2.67 Å", 0.25], [9.3, -9.0, 0.2, "4 P at 2.35–2.36 Å", 0.04, "between the dislocations"]]}, "structures_in_r²SCAN": {"about": "Of the main states. Atoms are given in Å from the guest, with z along the line, and at the core y normal to {111}. The crystal's nearest neighbours are 2.36 Å apart. A Löwdin charge depends on its basis, and suits only a comparison of the two places.", "clean_core": {"period_ang": 7.71, "in_7.71_ang_of_line": {"rings_of_3_4_5_or_7_atoms": {"5": 4, "7": 8}, "atoms_without_their_four_usual_neighbours": {"Ga bonded to 1 Ga and 3 P": 2, "P bonded to 3 Ga and 1 P": 2}}, "shortest_and_longest_bonds_ang": {"Ga–P": [2.3, 2.52], "P–P": [2.3, 2.3], "Ga–Ga": [2.62, 2.62]}, "least_and_greatest_bond_angle_deg": [91, 127]}, "at_the_core": {"ang_from_the_core's_middle": 2.6, "clean_site's_Voronoi_volume_percent_over_the_crystal's": 6.1, "clean_site's_neighbours": {"P": 4}, "electron's_potential_energy_at_the_clean_site_over_the_far_atoms'_eV": -0.2, "nearest_atoms": "4 P at 2.40–2.46 Å", "ang_off_its_site": 0.07, "host_atoms_that_moved_over_0.3_bonds": 0, "Lowdin_charge_e": 0.84, "moment_added_to_the_cell_muB": 4.0, "guest's_Hirshfeld_moment_muB": 3.57, "charge_correction_eV": 0.06, "atoms": ["Cr 0.00 0.00 0.00", "P 1.17 -0.70 1.97", "P 1.28 -0.96 -1.81", "P -0.14 2.29 0.89", "P -2.00 -0.86 -1.15", "Ga -1.24 3.12 -0.95", "Ga -3.56 0.16 0.33", "Ga 0.15 -0.05 -3.62", "Ga 1.24 -3.06 1.65", "Ga 2.08 3.10 0.64", "P -0.07 2.29 -3.03", "Ga 3.41 -0.04 -1.72", "Ga -2.08 -3.17 -0.72", "Ga 3.39 0.01 2.14", "Ga 0.20 0.02 4.04", "P -2.02 -0.92 -3.41", "Ga 1.30 -3.25 -2.22", "P -1.00 -3.80 1.36", "P 3.27 2.32 -1.35"]}, "in_the_perfect_crystal": {"nearest_atoms": "4 P at 2.37–2.38 Å", "ang_off_its_site": 0.07, "host_atoms_that_moved_over_0.3_bonds": 0, "Lowdin_charge_e": 0.86, "moment_added_to_the_cell_muB": 4.0, "guest's_Hirshfeld_moment_muB": 3.41, "charge_correction_eV": 0.06, "atoms": ["Cr 0.00 0.00 0.00", "P 1.12 -0.79 -1.93", "P 0.05 2.38 -0.10", "P 1.20 -0.85 1.88", "P -2.23 -0.84 -0.10", "Ga -1.06 3.12 1.83", "Ga 0.06 -0.05 3.77", "Ga -3.30 -0.04 1.83", "Ga -2.22 -3.17 -0.06", "Ga 2.25 3.15 -0.06", "Ga 3.37 -0.04 1.90", "Ga -3.33 -0.04 -1.98", "Ga 1.14 -3.14 -1.97", "Ga 1.16 -3.17 1.90", "Ga 0.04 -0.03 -3.88", "Ga -1.08 3.15 -1.98", "Ga 3.34 -0.03 -1.97"]}}, "notes_on_the_results": {"doubts": ["Our DFT code warned of reoriented_spins in r²SCAN."]}, "run_times": ["r²SCAN relaxation of the host alone in the dipole's cell, with a search for lower electronic states, in our DFT code (576 atoms): 46 s on one H200.", "a search of a defect's sites and shapes, with the learned potential PET-OMat, 2 runs (576 atoms): 117 to 372 s each on 16 vCPUs (AMD EPYC 9755, Intel Xeon).", "r²SCAN relaxation of the defect in the dipole's cell, with a search for lower electronic states, in our DFT code, 17 runs (576 atoms): 79 to 195 s each on one H100.", "relaxations with a learned potential, and not DFT, 8 runs (576 atoms): 4 to 10 s each on one shared H100.", "r²SCAN relaxation of the host after the guest has left, in the dipole's cell, with a search for lower electronic states, in our DFT code, 2 runs (576 atoms): 50 to 60 s each on one H100.", "HSE06 single point of the defect in the dipole's cell, with a search for lower electronic states, in our DFT code, 4 runs (576 atoms): 261 to 307 s each on one H100.", "HSE06 single point of the host alone in the dipole's cell, with a search for lower electronic states, in our DFT code (576 atoms): 79 s on one H200.", "r²SCAN relaxation of carriers that the clean core traps, in the dipole's cell, with a search for lower electronic states, in our DFT code, 4 runs (576 atoms): 43 to 82 s each on one H200.", "HSE06 single point of carriers that the clean core traps, in the dipole's cell, with a search for lower electronic states, in our DFT code (576 atoms): 101 s on one H100.", "HSE06 single point of carriers that the clean core traps, in the dipole's cell, with a search for lower electronic states, in our DFT code, 2 runs (576 atoms): 78 to 92 s each on one H200.", "dielectric-dependent r²SCAN hybrid single point of the defect in the dipole's cell, with a search for lower electronic states, in our DFT code (576 atoms): 333 s on one H100.", "dielectric-dependent r²SCAN hybrid single point of the host alone in the dipole's cell, with a search for lower electronic states, in our DFT code (576 atoms): 114 s on one H200.", "r²SCAN relaxation of the host alone in the perfect supercell, with a search for lower electronic states, in our DFT code (576 atoms): 35 s on one H200.", "r²SCAN relaxation of the defect in the perfect supercell, with a search for lower electronic states, in our DFT code, 4 runs (576 atoms): 72 to 175 s each on one H100.", "HSE06 single point of the defect in the perfect supercell, with a search for lower electronic states, in our DFT code, 4 runs (576 atoms): 129 to 515 s each on one H100.", "HSE06 single point of the host alone in the perfect supercell, with a search for lower electronic states, in our DFT code (576 atoms): 79 s on one H200.", "dielectric-dependent r²SCAN hybrid single point of the defect in the perfect supercell, with a search for lower electronic states, in our DFT code (576 atoms): 439 s on one H100.", "dielectric-dependent r²SCAN hybrid single point of the host alone in the perfect supercell, with a search for lower electronic states, in our DFT code (576 atoms): 112 s on one H200."]}